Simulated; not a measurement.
{"formula": "Rb2B10O14(OH)4·H2O", "space_group": "P-1", "property": "band gap", "method": {"name": "HSE06, without phonons or spin–orbit coupling, but for the values that name the coupling", "program": "dft"}, "notes": ["Coordinates of k are in the reciprocal axes of the conventional cell."], "caution": "The crystal's structure or ground state is in some doubt; see the notes after the results.", "values": {"band_gap_eV": 7.72, "gap_type": "indirect", "valence_top_at": "zone-boundary point k = (0.5, 0, 0)", "conduction_bottom_at": "Γ", "least_direct_gap_eV": 7.78, "least_direct_gap_at": "Γ", "band_gap_with_spin_orbit_eV": 7.72}, "structure": {"cell": {"a": 7.607, "b": 9.252, "c": 12.003, "alpha": 99.04, "beta": 106.35, "gamma": 91.24}, "sites": [["Rb", "2i", 0.0135, 0.4514, 0.2431], ["Rb", "2i", 0.4113, 0.2302, 0.7103], ["H", "2i", 0.0616, 0.8107, 0.5951], ["H", "2i", 0.0966, 0.9424, 0.7826], ["H", "2i", 0.1302, 0.3808, 0.5021], ["H", "2i", 0.2356, 0.1113, 0.1298], ["H", "2i", 0.2375, 0.8215, 0.7809], ["H", "2i", 0.3608, 0.9175, 0.0262], ["B", "2i", 0.0793, 0.8357, 0.4354], ["B", "2i", 0.0822, 0.1455, 0.972], ["B", "2i", 0.0962, 0.8361, 0.2329], ["B", "2i", 0.1331, 0.6707, 0.0588], ["B", "2i", 0.2732, 0.0191, 0.4025], ["B", "2i", 0.318, 0.554, 0.5606], ["B", "2i", 0.3229, 0.454, 0.0578], ["B", "2i", 0.4563, 0.2479, 0.4006], ["B", "2i", 0.4925, 0.7454, 0.9717], ["B", "2i", 0.4985, 0.6454, 0.7672], ["O", "2i", 0.0065, 0.7411, 0.9814], ["O", "2i", 0.0163, 0.7838, 0.3182], ["O", "2i", 0.0158, 0.7665, 0.51], ["O", "2i", 0.0495, 0.1053, 0.8546], ["O", "2i", 0.1179, 0.8503, 0.7369], ["O", "2i", 0.1749, 0.7122, 0.176], ["O", "2i", 0.2012, 0.9585, 0.4801], ["O", "2i", 0.2001, 0.4531, 0.4769], ["O", "2i", 0.2092, 0.0744, 0.0459], ["O", "2i", 0.2054, 0.5523, 0.006], ["O", "2i", 0.2411, 0.9539, 0.2894], ["O", "2i", 0.3464, 0.556, 0.6779], ["O", "2i", 0.3729, 0.4543, 0.1745], ["O", "2i", 0.3833, 0.1459, 0.4503], ["O", "2i", 0.3828, 0.3528, 0.9812], ["O", "2i", 0.4041, 0.2558, 0.2844], ["O", "2i", 0.4093, 0.6552, 0.5194], ["O", "2i", 0.4236, 0.7369, 0.8536], ["O", "2i", 0.444, 0.8436, 0.0532]], "relaxed_in": "r²SCAN", "starting_structure": "a calculated one from the Materials Project"}, "ground_state": {"method": "r²SCAN", "program": "dft", "energy_above_hull_meV_per_atom": 0, "band_gap_eV": 6.59, "magnetic_order": "none"}, "notes_on_the_results": {"notes": ["Spin–orbit coupling doesn't change the gap in r²SCAN on this structure, and so is taken not to change HSE06's.", "The remaining notes are on the crystal's structure and ground state.", "The crystal's relaxation moved far from the starting structure."], "on_the_method": {"known_error": "In our tests on 19 crystals other than halides to which it gave over 6 eV, HSE06 missed the measured gap, mostly an edge of absorption, by 0.65 eV on average, and was usually too narrow."}}, "run_times": {"this_property": ["HSE06 single point with band energies (74 atoms, 12 k-points, bands at 6 k-points): 52 s on 32 vCPUs (AMD EPYC).", "r²SCAN+SOC single point with band energies (74 atoms, 12 k-points, with a search for the band edges over many further k-points): 55 s on 16 vCPUs (AMD EPYC).", "Together these used 42 vCPU-minutes.", "Of these, the runs added for a study of the band edges with spin–orbit coupling (methods run: r²SCAN+SOC) used 15 vCPU-minutes.", "A calculation may also rest on runs that weren't added for it."]}}